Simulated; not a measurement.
{"subject": "Segregation of Al in place of Mo to the coincidence interface of tetragonal MoSi2(110) with β-Si3N4(0001)", "series": ["Guests in place of Mo at the coincidence interface of tetragonal MoSi2(110) with β-Si3N4(0001), in which the guest changes", "Al in place of Mo at the interfaces of MoSi2 (C11b), in which the other material or the faces that meet changes"], "method": "Plane-wave PAW r²SCAN, at a cutoff of 510 eV, with no spin–orbit coupling, zero-point energy or entropy. The periodic cell has 110 sites and one guest for every 0.53 nm² of the interface, 7.8 Å from its images. Its size is fixed, and its second interface, whose atoms are held, is 13.6 Å away across the MoSi2. The learned potential PET-MAD proposed forms at the interface from 36 starts. r²SCAN relaxed 6 of those forms, mostly the likeliest to be lowest. The perfect crystal, in a cell of 81 sites, was searched likewise. Throughout, the perfect crystal included, the guest replaces one Mo atom. It may prefer another sort of site, which isn't compared here. A guest beside a vacancy wasn't tried, and a large one may lie lower there. Nor was it tried on the sites of the Si3N4 or inside that, where it may lie lower. Relaxations ran to 0.015 eV/Å, looser than the program's default, on 6 k-points with a Gaussian smearing of 0.25 eV. Each energy is a single point on 42 k-points, at a smearing of 0.15 eV, with a search for lower electronic states, extrapolated to no smearing. In those the program solves a few k-points and interpolates to the rest, which isn't its default, and the search's trials take a coarser mesh. The other cells' meshes are about as dense. The other methods are such single points on r²SCAN's lowest structures, scaled to their own volume of MoSi2: PBEsol (480 eV, lengths × 0.9978) and RPBE (480 eV, lengths × 1.0101). Neighbours are an element's atoms up to 1.25 times as far as its nearest. A segregation energy is a form's energy less that of the guest's lowest form in the perfect crystal, so a negative one means that the interface binds it. The perfect crystal's lowest form was also relaxed in r²SCAN in a cell of 432 sites. That changes its lowest energy by -0.36 eV in r²SCAN, -0.29 eV in PBEsol and -0.29 eV in RPBE, and the segregation energies count from there. Whether the guest would dissolve or precipitate isn't tested.", "known_errors": "In our tests on 6 cases at interfaces, twice the area moved the lowest segregation energy by 0.04 eV on average (8% of the mean size, and at most 0.11 eV), and the change in the work of separation by 0.07 eV on average (8% of the mean size, and at most 0.18 eV). Harder searches on other potentials found a form over 0.05 eV lower, in the bulk or at the interface, in none of 20 random cases, and on the faces in 4 of 20. None of those tests had a compound wire or SiO2. In MoSi2 and WSi2 a defect's energy can converge slowly with the cell's size. So a weak binding's sign may differ at a lower coverage. ", "lab_check": "Too few measurements could be compared to pass or fail our segregation energies at interfaces. Against the only one, a loosely measured enthalpy at Al's interface with Al₂O₃, r²SCAN bound the guest too weakly, by 57% of the measured size.", "clean_interface": {"method": "r²SCAN", "surface_cells_of_wire_and_partner": [3, 1], "angle_between_their_shortest_lattice_vectors_deg": 29.9, "wire_strain_percent": 0, "partner_principal_strains_percent": [3.1, 2.8], "wire_thickness_A": 13.6, "partner_thickness_A": 12.1, "wire_atoms_in_a_full_layer": 9, "wire_atoms_added_at_the_interface": 0, "wires_outer_layers": [{"atoms": 9, "spacing_from_the_partners_first_layer_A": 2.05}], "pairs_across_the_interface": {"Mo-N": {"shortest_A": 2.8}, "Mo-Si": {"shortest_A": 2.46, "within_3.18_A": {"pairs_per_nm2": 5.6, "mean_A": 2.51}}, "Si-N": {"shortest_A": 1.77, "within_2.18_A": {"pairs_per_nm2": 7.5, "mean_A": 1.89}}, "Si-Si": {"shortest_A": 2.51, "within_2.66_A": {"pairs_per_nm2": 7.5, "mean_A": 2.57}}}, "work_of_separation_J_m2": 2.25, "work_of_adhesion_against_a_perfect_face_J_m2": 2.25, "work_of_parting_one_layer_within_the_wire_J_m2": 3.57, "found_by": "learned potentials' searches over translations and the number of the wire's formula units, with the lowest forms relaxed in r²SCAN. The orientation and termination were chosen, and the interface was kept sharp."}, "in_the_perfect_crystal": [{"form": "in place of Mo", "r²SCAN": {"site_without_the_guest": {"neighbours": "10 Si at a mean 2.60 Å and 4 Mo at a mean 3.20 Å", "Voronoi_volume_A3": 13.3}, "guest_to_neighbours_A": {"Si": [2.63, 2.63, 2.67, 2.67, 2.67, 2.67, 2.67, 2.67, 2.67, 2.67], "Mo": [3.2, 3.2, 3.2, 3.2]}, "guest_Voronoi_volume_A3": 14.1, "largest_move_of_the_host_A": 0.07, "guest_Bader_charge_e": 2.08}}], "at_the_interface": [{"form": "in place of Mo, 1.1 Å from the plane", "such_places_per_nm2": 1.88, "r²SCAN": {"site_without_the_guest": {"neighbours": "9 Si at a mean 2.63 Å, 2 N at a mean 3.14 Å and 2 Mo at a mean 3.23 Å", "Voronoi_volume_A3": 14.4}, "guest_off_that_site_A": 0.37, "guest_to_neighbours_A": {"Si": [2.6, 2.62, 2.63, 2.63, 2.73, 2.73, 2.75, 2.95, 3.17], "Mo": [2.92, 3.16], "N": [3.38, 3.4, 3.56, 3.56, 3.81]}, "guest_Voronoi_volume_A3": 16.1, "largest_move_of_the_host_A": 0.77, "guest_Bader_charge_e": 1.62, "segregation_energy_eV": -3.26}}, {"form": "in place of Mo, 1.3 Å from the plane (the tightest site)", "such_places_per_nm2": 1.88, "r²SCAN": {"site_without_the_guest": {"neighbours": "9 Si at a mean 2.54 Å and 2 Mo at a mean 3.09 Å", "Voronoi_volume_A3": 13.1}, "guest_to_neighbours_A": {"Si": [2.54, 2.57, 2.58, 2.61, 2.68, 2.72, 2.74, 3.11, 3.12], "Mo": [3.01, 3.23], "N": [3.35, 3.43, 3.45, 3.65, 3.76]}, "guest_Voronoi_volume_A3": 16.0, "largest_move_of_the_host_A": 0.68, "guest_Bader_charge_e": 1.73, "segregation_energy_eV": -3.04}}, {"form": "in place of Mo, 1.2 Å from the plane (the roomiest site)", "such_places_per_nm2": 1.88, "r²SCAN": {"site_without_the_guest": {"neighbours": "9 Si at a mean 2.63 Å, 5 N at a mean 3.45 Å and 2 Mo at a mean 3.18 Å", "Voronoi_volume_A3": 14.4}, "guest_to_neighbours_A": {"Si": [2.55, 2.58, 2.59, 2.65, 2.65, 2.74, 2.74, 3.12, 3.14], "Mo": [3.04, 3.32], "N": [3.35, 3.46, 3.54, 3.56, 3.78]}, "guest_Voronoi_volume_A3": 16.2, "largest_move_of_the_host_A": 0.7, "guest_Bader_charge_e": 1.75, "segregation_energy_eV": -2.92}}, {"form": "in place of Mo, 3.4 Å from the plane", "such_places_per_nm2": 1.88, "r²SCAN": {"site_without_the_guest": {"neighbours": "10 Si at a mean 2.66 Å and 4 Mo at a mean 3.18 Å", "Voronoi_volume_A3": 13.9}, "guest_to_neighbours_A": {"Si": [2.63, 2.65, 2.67, 2.67, 2.7, 2.71, 2.75, 2.81, 2.83, 3.09], "Mo": [2.85, 2.87, 3.34, 3.45]}, "guest_Voronoi_volume_A3": 14.9, "largest_move_of_the_host_A": 0.53, "guest_Bader_charge_e": 1.94, "segregation_energy_eV": -1.86}}, {"form": "in place of Mo, 3.4 Å from the plane", "such_places_per_nm2": 1.88, "r²SCAN": {"site_without_the_guest": {"neighbours": "10 Si at a mean 2.65 Å and 4 Mo at a mean 3.16 Å", "Voronoi_volume_A3": 13.7}, "guest_to_neighbours_A": {"Si": [2.58, 2.6, 2.64, 2.65, 2.68, 2.7, 2.71, 2.72, 2.74, 3.15], "Mo": [2.96, 3.02, 3.25, 3.3]}, "guest_Voronoi_volume_A3": 14.6, "largest_move_of_the_host_A": 0.41, "guest_Bader_charge_e": 1.97, "segregation_energy_eV": -1.31}}, {"form": "in place of Mo, 3.4 Å from the plane", "such_places_per_nm2": 1.88, "r²SCAN": {"site_without_the_guest": {"neighbours": "10 Si at a mean 2.62 Å and 4 Mo at a mean 3.20 Å", "Voronoi_volume_A3": 13.5}, "guest_to_neighbours_A": {"Si": [2.6, 2.61, 2.64, 2.66, 2.69, 2.7, 2.71, 2.72, 2.74, 3.11], "Mo": [2.97, 3.01, 3.25, 3.31]}, "guest_Voronoi_volume_A3": 14.6, "largest_move_of_the_host_A": 0.52, "guest_Bader_charge_e": 1.96, "segregation_energy_eV": -1.3}}], "lowest_form": {"segregation_energy_eV": {"r²SCAN": -3.26, "PBEsol": -2.89, "RPBE": -2.9}, "agreement": "The methods agree on the sign. In r²SCAN, PBEsol and RPBE the interface binds the guest. They span 0.37 eV, or 11% of the largest."}, "cohesion": {"method": "The cell is parted between its two materials by 13 Å of vacuum, with a dipole correction, and relaxed. The change in the work of separation is the guest's energy on the faces less that in its lowest form at the interface (Rice and Wang's measure), so a positive one strengthens it and a negative one embrittles it. This is ideal brittle parting, with no plasticity, and it matters only as far as the guest gathers there. r²SCAN relaxed 3 of the potential's forms on the faces. The two materials stay joined at the cell's second interface.", "lab_check": "This sort missed its lab check, of the sign of a guest's effect on adhesion. With the guest in the lowest form that counted on either face, r²SCAN (in some cases r²SCAN+rVV10) had the right sign in 12 of 13 cases where it lowers a measured adhesion, and in 6 of 11 where it raises one (3 of 11 before we found values on oxides' faces unsound, and stopped counting them). With the guest kept on the wire's face those were 9 of 13 and 9 of 11. Most of the measurements are loose, and a bare face can be far more reactive than a real one.", "doubts": ["Some of these results are doubtful; see the notes after them."], "with_the_guest_on_the_face_of_the_wire": {"form": "in place of Mo, in the outermost plane of the face of MoSi2", "r²SCAN": {"site_without_the_guest": {"neighbours": "8 Si at a mean 2.59 Å and 2 Mo at a mean 3.15 Å"}, "guest_to_neighbours_A": {"Si": [2.58, 2.58, 2.66, 2.66, 2.68, 2.68, 2.68, 2.68], "Mo": [3.05, 3.05]}, "largest_move_of_the_host_A": 0.12, "guest_Bader_charge_e": 1.7, "change_in_work_function_eV": 0.1, "segregation_energy_eV": -3.09}, "change_in_work_of_separation_eV_per_guest": {"r²SCAN": 0.17, "PBEsol": -0.08, "RPBE": 0.11}}, "with_the_guest_on_the_face_of_the_other_material": {"form": "0.2 Å beneath the outermost plane of the face of Si3N4, with one Mo site left empty on the other face", "r²SCAN": {"site_without_the_guest": {"neighbours": "8 Si at a mean 2.59 Å and 2 Mo at a mean 3.15 Å"}, "guest_to_neighbours_A": {"N": [1.87, 1.89, 2.09], "Si": [2.37, 2.53]}, "largest_move_of_the_host_A": 0.71, "guest_Bader_charge_e": 2.31, "change_in_work_function_eV": -0.91}}, "notes_on_the_results": {"doubts": ["Relaxed again without the guest, the host of the form on the Si3N4 ends in another form, 0.25 eV below the clean parted cell in r²SCAN. The guest's energies there count from that host. If it takes that form only once the guest has gone, they're too high by as much.", "In r²SCAN, on the faces, the final single point has forces of up to 0.28 eV/Å, so the form may lie somewhat lower.", "So its faces are metastable, and the value of a guest that disturbs them is unsure by up to about 0.3 eV.", "The bare Si3N4 is rough and soft. "]}}, "structure": {"about": "The lowest form at the interface, relaxed in r²SCAN, in Å, from the guest outwards. The interface is normal to z.", "cell": [[6.765, 3.918, 0.0], [-6.787, 3.918, 0.0], [-1.081, -1.004, 25.682]], "atoms": "Al 0.00 0.00 0.00; Si -2.29 -1.23 0.01; Si 1.08 0.09 2.39; Si -1.22 -0.56 -2.26; Si 1.08 0.79 -2.27; Si -2.36 1.27 0.53; Si -0.06 2.73 -0.02; Si 2.36 -1.38 0.26; Mo 1.05 -1.77 -2.07; Si -0.22 -2.86 0.68; Mo -1.19 2.03 -2.11; Si 2.59 1.64 0.82; N -2.06 1.39 2.30; N 2.25 -1.26 2.21; N 2.10 1.47 2.47; N -0.05 -2.63 2.40; N 0.13 0.12 3.81; Si 3.32 -0.53 -2.11; Si -1.62 0.39 3.67; Si -3.48 0.77 -2.10; Si 1.05 3.39 -2.14; Mo -0.10 0.14 -4.39; Mo 4.40 0.07 0.02; N -2.28 -1.25 3.57; Mo 3.33 2.09 -2.15; Mo -4.62 0.03 0.04; Si -1.17 -2.62 3.72; Si 4.10 -0.86 2.30; Si 2.14 -1.17 -4.35; Si -0.08 -2.47 -4.39; Si -2.38 -1.18 -4.40; Si 2.17 1.46 -4.43; Si -0.12 2.74 -4.38; Si -2.36 1.45 -4.41; Si 1.21 0.16 5.19; N -2.03 1.23 5.15; Si -5.11 0.93 2.33; Si -4.03 -1.49 3.74; N 2.28 -1.26 5.11; N -0.19 -2.69 5.17; N 2.24 1.60 5.19; N 4.56 -0.13 3.79; Si 5.57 0.76 -2.12; N -4.69 0.13 3.80; Si 1.57 -2.88 5.19; Mo 4.43 0.12 -4.36; Mo -4.63 0.16 -4.36; N 0.25 0.16 6.64; Si 4.05 -1.06 5.18; Si -1.52 0.35 6.58; Si 0.98 0.81 -6.68; Si -1.25 -0.49 -6.69; Mo 1.00 -1.80 -6.60; N -2.23 -1.27 6.57; Mo -1.27 2.12 -6.61; Si -1.18 -2.70 6.61; Si 3.27 -0.49 -6.66; Si 1.00 3.43 -6.67; Si -3.53 0.81 -6.64; Mo 3.25 2.13 -6.61; Si -3.99 -1.46 6.60; N 4.57 -0.23 6.62; N -4.72 0.16 6.61; Si 1.26 0.14 8.07; N -1.97 1.20 8.03; N -0.16 -2.73 8.03; N 2.32 -1.29 8.06; N 2.28 1.59 8.03; Si 5.51 0.81 -6.63; Si 1.60 -2.91 8.05; Mo -0.16 0.19 -8.86; Si 4.08 -1.10 8.05; Si 2.11 -1.12 -8.87; Si -0.16 -2.43 -8.87; Si 2.10 1.51 -8.93; Si -0.19 2.79 -8.92; Si -2.42 1.48 -8.92; Si -2.43 -1.12 -9.00; N 0.29 0.13 9.51; Si -1.47 0.33 9.47; N -2.18 -1.30 9.50; Mo 4.35 0.20 -8.82; Si -1.12 -2.73 9.48; Mo -4.68 0.18 -8.83; Si -3.94 -1.50 9.46; N 4.60 -0.24 9.47; N -4.66 0.13 9.46; Si 1.28 0.09 10.99; N -1.97 1.23 10.85; Mo 0.93 -1.74 -10.97; N 2.33 1.49 10.84; N -0.05 -2.73 10.87; Mo -1.30 2.17 -11.05; N 2.35 -1.31 11.05; Si -1.23 -0.43 -11.32; Si 1.69 -2.94 10.93; Si 3.27 -0.44 -11.01; Si 1.13 0.78 -11.49; Si 0.92 3.54 -11.04; Si 4.10 -1.07 10.92; Mo 3.18 2.23 -11.18; Si -3.78 1.00 -11.69; N 0.24 0.21 12.40; Si -1.54 0.44 12.34; N -2.14 -1.30 12.35; Si -0.97 -2.71 12.34; Si 5.46 0.73 -11.71; Si -3.90 -1.61 12.27; N -4.55 0.01 12.25; N 4.65 -0.12 12.23"}, "run_times": ["relaxations with the learned potential PET-MAD, which propose the guest's sites, 3 runs (81 to 110 atoms): 62 to 241 s each on 16 vCPUs (AMD EPYC).", "r²SCAN relaxation, 20 runs (81 to 110 atoms): 60 to 687 s each on 8 vCPUs (AMD EPYC, AMD EPYC 9755, Intel Xeon).", "r²SCAN single point, with a search for lower electronic states, in the DFT code, 14 runs (81 to 110 atoms): 231 to 853 s each on 8 vCPUs (AMD EPYC, Intel Xeon).", "PBEsol stresses of the perfect crystal, for its lattice, in the DFT code (3 atoms): 20 s on 16 vCPUs (AMD EPYC).", "PBEsol single point, with a search for lower electronic states, in the DFT code, 9 runs (81 to 110 atoms): 78 to 632 s each on 8 vCPUs (AMD EPYC, Intel Xeon, Intel Xeon 6975P-C).", "RPBE stresses of the perfect crystal, for its lattice, in the DFT code (3 atoms): 19 s on 16 vCPUs (AMD EPYC).", "RPBE single point, with a search for lower electronic states, in the DFT code, 9 runs (81 to 110 atoms): 99 to 1,252 s each on 8 vCPUs (AMD EPYC, AMD EPYC 9755, Intel Xeon).", "r²SCAN single point, with a search for lower electronic states, in the DFT code, in which at least one calculation stopped for want of memory (110 atoms): 1,287 s on 8 vCPUs (Intel Xeon 6975P-C).", "r²SCAN single point, with a search for lower electronic states, in the DFT code, 3 runs (110 to 432 atoms): 69 to 109 s each on one H100.", "PBEsol single point, with a search for lower electronic states, in the DFT code, 3 runs (110 to 432 atoms): 27 to 35 s each on one H100.", "RPBE single point, with a search for lower electronic states, in the DFT code, 3 runs (110 to 432 atoms): 30 to 34 s each on one H100.", "rev-vdW-DF2 stresses of the perfect crystal, for its lattice, in the DFT code (3 atoms): 36 s on 16 vCPUs (Intel Xeon).", "rev-vdW-DF2 single point, with a search for lower electronic states, in the DFT code, 2 runs (81 atoms): 112 to 273 s each on 8 vCPUs (AMD EPYC, Intel Xeon).", "r²SCAN relaxation (432 atoms): 21 s on one H100.", "rev-vdW-DF2 single point, with a search for lower electronic states, in the DFT code, 2 runs (432 atoms): 34 to 42 s each on one H100."]}